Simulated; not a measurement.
{"formula": "TiMnGe", "space_group": "P-62m", "property": "vacancy", "of": {"defect": "Mn vacancy", "charge": 0}, "method": {"name": "r²SCAN supercell, relaxed in a fixed cell", "program": "dft", "known_error": "In 25 pure metals the vacancy's energy was 0.3 eV from the measured one on average and up to 1.1 eV off; no alloy or metallic compound was checked, and of magnetic compounds only two oxides, whose O vacancies were 0.3 and 0.9 eV too high."}, "notes": ["It is in a ferrimagnetic supercell of 72 atoms that repeats every 9.8 Å.", "In the compound the chemical potential of Mn is at most its element's, and wherever it is lower, the vacancy costs less by as much.", "The remaining notes are on the crystal's structure and ground state.", "r²SCAN can give a metal moments that are too large, or that the real one lacks, and can choose the wrong order.", "r²SCAN's large moments on Mn made several metals' volumes over 5% too large in our tests."], "caution": "The crystal's structure or ground state is in some doubt; see the notes after the results.", "structure": {"cell": {"a": 6.623, "c": 3.615}, "sites": [["Ti", "3f", 0.4134, 0, 0], ["Mn", "3g", 0.7464, 0, 0.5], ["Ge", "1a", 0, 0, 0], ["Ge", "2d", "1/3", "2/3", 0.5]], "relaxed_in": "r²SCAN", "starting_structure": "a calculated one from the Materials Project"}, "values": {"formation_energy_with_its_atom_put_in_its_element_eV": 1.48, "the_same_with_no_atom_moved_eV": 1.8, "element_as": "antiferromagnetic δ-Mn (space group Im-3m, lower in r²SCAN than its usual form)", "change_of_net_moment_muB": -4.6}, "ground_state": {"method": "r²SCAN", "program": "dft", "energy_above_hull_meV_per_atom": 0, "magnetic_order": "ferrimagnetic"}, "notes_on_the_results": {"notes": ["A magnetic order or a slight distortion makes its Mn atoms unlike, and this is the cheapest that was calculated.", "Relaxing moves the nearest atoms: 4 Ge by 0.09 to 0.31 Å inwards; 2 Ti by 0.02 Å inwards; 2 Mn by 0.01 Å inwards.", "A learned potential (PET-OMat) finds the crystal itself ready to distort, which may be its own error, so DFT started from the undistorted crystal. Other minima weren't looked for, and one may be lower. Also relaxed: another Mn, 0.01 eV higher (its largest move is Ge's 0.30 Å).", "The remaining notes are on the crystal's structure and ground state.", "The crystal's relaxation moved far from the starting structure.", "The crystal's relaxation began in space group Ima2 with 18 atoms in the primitive cell, and ended within 0.03 Å of the higher symmetry of space group P-62m.", "Learned potentials relaxed some other structures of this formula and put them higher, and DFT didn't calculate them, so one may still be lower."]}, "run_times": {"this_property": ["The learned potential PET-OMat, relaxations of a supercell with a vacancy (71 atoms, 2 defect positions): 2.4 min on 16 vCPUs (AMD EPYC).", "r²SCAN relaxation in a fixed cell, 3 runs (16 k-points, spin-polarised, 5 steps): from 2.8 min to 3.6 min (both of those: 71 atoms) on 16 vCPUs (AMD EPYC), summing to 9.8 min.", "r²SCAN single point, 3 runs (spin-polarised): from 64 s (18 atoms, 576 k-points) to 9.4 min (71 atoms, 144 k-points) on 16 vCPUs (AMD EPYC), summing to 12 min.", "r²SCAN single point (18 atoms, 64 k-points, spin-polarised): 28 s on 4 vCPUs (AMD EPYC).", "r²SCAN single point (71 atoms, 144 k-points, spin-polarised): 10 min on 32 vCPUs (Intel Xeon).", "Together these used 12 vCPU-hours.", "Its runs, timed or not, include those on the perfect crystal, but not any shared ones behind its element's energy."]}}